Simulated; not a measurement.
{"formula": "Sr4AlSi3", "space_group": "Pmm2", "property": "electric field gradients and quadrupole couplings", "method": {"name": "r²SCAN", "program": "dft", "known_error": "In our tests on 74 crystals, 83 quadrupole couplings of various elements lay typically 10% from the measured ones, and within 25% four times in five, though small ones can be far off."}, "notes": ["The gradients are for atoms at rest. Vzz is the tensor's principal value of largest size. A coupling is the size of eQVzz/h, for the isotope's tabulated quadrupole moment Q (Stone, IAEA, INDC(NDS)-0833, 2021). A site's number counts its element's sites in the structure's order."], "caution": "Some of these results are doubtful; see the notes after them.", "structure": {"cell": {"a": 4.173, "b": 4.816, "c": 11.599}, "sites": [["Sr", "1a", 0, 0, 0], ["Sr", "1b", 0, 0.5, 0.4864], ["Sr", "1c", 0.5, 0, 0.2688], ["Sr", "1d", 0.5, 0.5, 0.7744], ["Al", "1a", 0, 0, 0.6883], ["Si", "1b", 0, 0.5, 0.1949], ["Si", "1c", 0.5, 0, 0.5618], ["Si", "1d", 0.5, 0.5, 0.0727]], "relaxed_in": "r²SCAN", "starting_structure": "a guess, made by putting other elements into another crystal's structure, and relaxing or resizing it with learned potentials"}, "values": {"sites": {"Sr1": {"Vzz_1e21_V_per_m2": -1.04, "asymmetry": 0.33, "isotope": "87Sr", "quadrupole_coupling_size_MHz": 7.66, "highest_NQR_line_MHz": 1.27}, "Sr2": {"Vzz_1e21_V_per_m2": 1.12, "asymmetry": 0.13, "isotope": "87Sr", "quadrupole_coupling_size_MHz": 8.24, "highest_NQR_line_MHz": 1.37}, "Sr3": {"Vzz_1e21_V_per_m2": -1.03, "asymmetry": 0.69, "isotope": "87Sr", "quadrupole_coupling_size_MHz": 7.58, "highest_NQR_line_MHz": 1.21}, "Sr4": {"Vzz_1e21_V_per_m2": -3.57, "asymmetry": 0.02, "isotope": "87Sr", "quadrupole_coupling_size_MHz": 26.3, "highest_NQR_line_MHz": 4.38}, "Al": {"Vzz_1e21_V_per_m2": -0.66, "asymmetry": 0.56, "Vzz_axis": "along c", "isotope": "27Al", "quadrupole_coupling_size_MHz": 2.33, "highest_NQR_line_MHz": 0.664}, "Si1": {"Vzz_1e21_V_per_m2": 3.74, "asymmetry": 0.9}, "Si2": {"Vzz_1e21_V_per_m2": -0.49, "asymmetry": 0.36}, "Si3": {"Vzz_1e21_V_per_m2": 3.74, "asymmetry": 0.99}}}, "ground_state": {"method": "r²SCAN", "program": "dft", "energy_above_hull_meV_per_atom": 18, "magnetic_order": "none"}, "notes_on_the_results": {"notes": ["By Löwdin's projections, Al's p orbital along the axis of Vzz holds 0.85 electrons, and the two across it 0.75 each on average. These counts move charge from anions to cations, so they compare only between sites with like neighbours, and to about 0.03 electron. In our tests an imbalance of under 0.2 electron followed the gradient poorly.", "At Sr1, Sr2, Sr3, Sr4, Si1, Si2 and Si3, a coarser mesh of k-points may change the gradient by up to a quarter, or by 0.04 × 10²¹ V/m² where it is small.", "Where the asymmetry is near 1, Vzz's sign and axis say little."]}, "run_times": {"this_property": ["r²SCAN single point with electric field gradients, 2 runs (8 atoms): 10 s (792 k-points) and 17 s (1,680 k-points) on 16 vCPUs (AMD EPYC).", "r²SCAN single point (8 atoms, 378 k-points): 33 s on 4 vCPUs (AMD EPYC).", "Together these used 9.4 vCPU-minutes."]}}